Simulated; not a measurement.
{"property": "core-level binding energies and their shifts (XPS)", "surface": "Ru(0001), with a quarter layer of O in hcp hollows (2×2)", "species": "SiH2Cl2 (dichlorosilane), after a reaction on the surface. It is split into ClHSi (bonded to the surface's O and Ru), H (bonded to the surface's Ru) and Cl (bonded to the surface's Ru). Within the adsorbate 1 Si–H and 1 Si–Cl bonds opened. Within the slab 1 Ru–O bond opened.", "structure_from": "r²SCAN+rVV10 in our DFT code relaxed it, after a search with a learned potential. That search was for the whole adsorbate and met this product on the way, so other products may lie lower, and the barrier to it wasn't calculated. In that functional it lies at -2.71 eV from the clean slab and the free adsorbate.", "series": ["Core levels of the products of the adsorption of the chlorosilanes on Ru(0001), with a quarter layer of O in hcp hollows (2×2), changing the number of Cl", "Core levels of the products of the adsorption of the disubstituted silanes, SiH2X2, on Ru(0001), with a quarter layer of O in hcp hollows (2×2), changing the group X", "Core levels of the products of the adsorption of SiH2Cl2 on metals with adsorbed O, changing the metal, with its usual cover of O", "Core levels of the products of the adsorption of SiH2Cl2 on the metals, nitrides and oxides that meet in selective deposition, changing the surface", "Core levels of the products of the adsorption of SiH2Cl2 on Ru(0001), changing how the surface is ended"], "slab": "The slab was cut from the bulk crystal, with 4 atomic layers. The lowest 2 are held at the bulk's places. Here its cell has 64 Ru, 4 O, Si, 2 H and 2 Cl in all, on 1.01 nm², which makes 0.99 of the added species per nm².", "definition": "A binding energy is the energy that takes one electron out of that atom's core shell, with the other electrons relaxed and the nuclei held, as in the main line of an X-ray photoelectron spectrum (XPS). It counts from the Fermi level. For a shift from a gas, the clean face's work function is added. A shift is this line less the other, so that a positive one is a higher binding energy. Its initial-state part is the change in the depth of the shell's Kohn–Sham level without a hole, and its final-state part is the rest, which is negative where the hole is better screened. Satellites, multiplets and vibrations are left out.", "method": "Plane-wave PAW DFT in VASP 6.6.1, in r²SCAN, RPBE and PBEsol, all on that one structure, with a cutoff of 450 eV, real-space projectors, Gaussian smearing of 0.15 eV, a shifted 3×3 mesh, and the Coulomb kernel cut off across the vacuum. The PAW files are Ru, O, Si_GW, H and Cl_GW. Each energy is the difference of two self-consistent total energies, with and without the hole (ΔSCF). The hole is spherical and has no spin, and the rest of the core is frozen. The runs have no spin. The electron goes to the Fermi level. Our own classical correction, for a charge and its mirror image with the calculated dipole, takes out the repulsion of the hole's periodic images. Charges are Bader's, from critic2, and count the hole's own. They're only a rough guide to a shift, since a hole makes its atom's basin swell, and the border between two atoms of one element moves easily. So a species' gain of Bader electrons overstates what the hole draws from the slab, most of all where its atom is bonded to the surface. A bond here is a distance within about 0.4 Å of the sum of two covalent radii. For H that is 0.3 Å, so a line's fragment may be named without an H that bridges to the surface.", "scale": "The calculation gives only differences, so each functional is made to match one measured line of each element, which no shift depends on: Si 2p3/2 at 107.1 eV in SiH4 gas (our estimate from the 107.3 eV that Ozaki et al., 2016 give for Si 2p, which we take for the doublet's centre); Cl 2p3/2 at 207.39 eV in HCl gas (as given by Beach, 1985); Ru 3d5/2 at 280 eV from the Fermi level in ruthenium (as given by the X-Ray Data Booklet); O 1s at 539.9 eV in H2O gas (as given by Ozaki et al., 2016).", "known_errors": "Our lab check was on faces of metals, clean and with atoms or small molecules. r²SCAN missed 19 measured shifts of the substrate's own top atoms by 0.07 eV on average, or 20% of their mean size (RPBE by 0.06 eV and PBEsol by 0.06 eV), and by 0.1 at most, and had the right sign in 15 of the 15 of 0.2 eV or more. It missed 34 binding energies by 0.20 eV on average, or 0.05% (RPBE by 0.26 eV and PBEsol by 0.27 eV), and by 0.7 at most. In a change of those from one species or surface to another it missed by 0.29 eV, or 23% of the changes' mean size. That met our own marks. It had no case like this one, with such a species on this sort of substrate, so these values' errors may be larger. On the molecules by which we chose the PAW files, r²SCAN's shifts differed on average from those of all-electron PySCF, whose whole core relaxes, by 0.18 eV for Si (7%; 6 molecules; 0.11 eV in the final-state part alone), 0.09 eV for Cl (3%; 7 molecules; 0.03 eV in the final-state part alone), 0.34 eV for Ru (5%; 3 molecules; 0.07 eV in the final-state part alone) and 0.03 eV for O (2%; 8 molecules; 0.05 eV in the final-state part alone). In tests on Al, Cu or Ru, a line moved by 0.02 eV on average and 0.07 at most with the holes twice as far apart, at the same coverage (6 holes, in PBEsol); by 0.01 eV on average and 0.02 at most with a finer k-mesh (6 holes, in PBEsol); by 0.04 eV on average and 0.14 at most with a cutoff of 600 eV and exact projectors (6 holes, in r²SCAN). At the top of a tall species the holes' distance moved one by 0.11 eV. No thicker slab of a metal was tested. No shift of a surface species from a free molecule was checked against measurements, and such a one also has the error of the face's vacuum level. The lines are for this coverage, and include the field of the species in the other cells. In three PBEsol tests outside metals, a quarter of the coverage moved a line by 0.14 to 0.37 eV, or 14 to 27% of the species' change to the vacuum level. A line also depends on its structure: bonds 0.02 Å shorter moved one molecule's Hf 4f by 0.22 eV.", "not_calculated": "The lines of 1 further sort of atom in or beside the species.", "substrate": {"about": "Its own lines are of a hole in a supercell of 96 atoms of the bulk crystal, at the slab's calculated lattice. The scales' crystals have lattices of their own, so even a pure metal's line can differ a little from the one that sets its scale.", "binding_energy_eV": {"Ru 3d5/2": {"r²SCAN": 279.99, "RPBE": 280.0, "PBEsol": 279.99}}, "clean_face's_work_function_eV": {"r²SCAN": 5.21, "RPBE": 5.02, "PBEsol": 5.3}, "work_function_with_the_species_in_r²SCAN_eV": 5.15}, "lines": [{"line": "Si 2p3/2", "atom": "Si1", "which_is": "Si in ClHSi, bonded to H and Cl, and to O and Ru of the surface", "atoms_like_it_with_itself": 1, "bond_lengths_ang": {"H": [1.48], "Cl": [2.22], "surface O": [1.66], "surface Ru": [2.33]}, "height_over_the_clean_face's_outermost_heavy_atom_ang": 0.9, "binding_energy_eV": {"r²SCAN": 100.43, "RPBE": 100.43, "PBEsol": 100.46}, "shifts": [{"from": "free SiH2Cl2's Si bonded to 2 H and 2 Cl", "eV": {"r²SCAN": -3.21, "RPBE": -3.24, "PBEsol": -2.98}, "initial-state_part_in_r²SCAN_eV": -0.19, "final-state_part_in_r²SCAN_eV": -3.02}], "in_r²SCAN": {"bader_charge_without_and_with_the_hole_e": [2.28, 1.53], "species'_gain_of_bader_electrons_with_the_hole": 1.25, "correction_for_the_hole's_images_already_included_eV": -0.01}}, {"line": "Cl 2p3/2", "atom": "Cl2", "which_is": "Cl, bonded to 3 Ru of the surface", "atoms_like_it_with_itself": 1, "bond_lengths_ang": {"surface Ru": [2.45, 2.5, 2.51]}, "height_over_the_clean_face's_outermost_heavy_atom_ang": 0.8, "binding_energy_eV": {"r²SCAN": 198.53, "RPBE": 198.61, "PBEsol": 198.68}, "shifts": [{"from": "free SiH2Cl2's Cl bonded to Si", "eV": {"r²SCAN": -2.72, "RPBE": -2.75, "PBEsol": -2.47}, "initial-state_part_in_r²SCAN_eV": 0.92, "final-state_part_in_r²SCAN_eV": -3.64}], "in_r²SCAN": {"bader_charge_without_and_with_the_hole_e": [-0.42, 0.0], "species'_gain_of_bader_electrons_with_the_hole": 0.62, "correction_for_the_hole's_images_already_included_eV": -0.01}}, {"line": "Cl 2p3/2", "atom": "Cl3", "which_is": "Cl in ClHSi, bonded to Si, and to Ru of the surface", "atoms_like_it_with_itself": 1, "bond_lengths_ang": {"Si": [2.22], "surface Ru": [2.57]}, "height_over_the_clean_face's_outermost_heavy_atom_ang": 1.4, "binding_energy_eV": {"r²SCAN": 198.83, "RPBE": 198.87, "PBEsol": 198.88}, "shifts": [{"from": "free SiH2Cl2's Cl bonded to Si", "eV": {"r²SCAN": -2.41, "RPBE": -2.49, "PBEsol": -2.27}, "initial-state_part_in_r²SCAN_eV": 0.62, "final-state_part_in_r²SCAN_eV": -3.03}], "in_r²SCAN": {"bader_charge_without_and_with_the_hole_e": [-0.67, -0.06], "species'_gain_of_bader_electrons_with_the_hole": 0.64, "correction_for_the_hole's_images_already_included_eV": -0.03}}, {"line": "Ru 3d5/2", "atom": "Ru4", "which_is": "surface Ru bonded to H and 9 Ru, and to Si of the species", "atoms_like_it_with_itself": 1, "bond_lengths_ang": {"H": [1.8], "Ru": "2.60 to 2.80", "species Si": [2.33]}, "height_over_the_clean_face's_outermost_heavy_atom_ang": -1.2, "binding_energy_eV": {"r²SCAN": 279.75, "RPBE": 279.76, "PBEsol": 279.73}, "shifts": [{"from": "the substrate's own line", "eV": {"r²SCAN": -0.24, "RPBE": -0.24, "PBEsol": -0.27}, "initial-state_part_in_r²SCAN_eV": -0.34, "final-state_part_in_r²SCAN_eV": 0.1}], "in_r²SCAN": {"bader_charge_without_and_with_the_hole_e": [-0.31, -0.6], "correction_for_the_hole's_images_already_included_eV": 0.0}}, {"line": "O 1s", "atom": "O5", "which_is": "surface O bonded to 2 Ru, and to Si of the species", "atoms_like_it_with_itself": 1, "bond_lengths_ang": {"Ru": [2.14, 2.32], "species Si": [1.66]}, "height_over_the_clean_face's_outermost_heavy_atom_ang": 0.6, "binding_energy_eV": {"r²SCAN": 530.01, "RPBE": 530.06, "PBEsol": 530.25}, "in_r²SCAN": {"bader_charge_without_and_with_the_hole_e": [-1.31, -0.87], "correction_for_the_hole's_images_already_included_eV": -0.01}}, {"line": "Ru 3d5/2", "atom": "Ru6", "which_is": "surface Ru bonded to H, O and 9 Ru", "atoms_like_it_with_itself": 2, "bond_lengths_ang": {"H": [1.94], "O": [2.0], "Ru": "2.56 to 2.80"}, "height_over_the_clean_face's_outermost_heavy_atom_ang": -1.1, "binding_energy_eV": {"r²SCAN": 280.01, "RPBE": 280.0, "PBEsol": 280.0}, "shifts": [{"from": "the substrate's own line", "eV": {"r²SCAN": 0.01, "RPBE": 0.01, "PBEsol": 0.01}, "initial-state_part_in_r²SCAN_eV": 0.1, "final-state_part_in_r²SCAN_eV": -0.09}], "in_r²SCAN": {"bader_charge_without_and_with_the_hole_e": [0.29, -0.03], "correction_for_the_hole's_images_already_included_eV": 0.0}}, {"line": "Ru 3d5/2", "atom": "Ru7", "which_is": "surface Ru bonded to 9 Ru, and to Cl of the species", "atoms_like_it_with_itself": 2, "bond_lengths_ang": {"Ru": "2.58 to 2.74", "species Cl": [2.57]}, "height_over_the_clean_face's_outermost_heavy_atom_ang": -1.2, "binding_energy_eV": {"r²SCAN": 279.68, "RPBE": 279.71, "PBEsol": 279.73}, "shifts": [{"from": "the substrate's own line", "eV": {"r²SCAN": -0.31, "RPBE": -0.29, "PBEsol": -0.26}, "initial-state_part_in_r²SCAN_eV": -0.25, "final-state_part_in_r²SCAN_eV": -0.06}], "in_r²SCAN": {"bader_charge_without_and_with_the_hole_e": [0.12, -0.17], "correction_for_the_hole's_images_already_included_eV": 0.0}}], "agreement_of_the_functionals": {"shifts_whose_sign_they_agree_on": 5, "shifts_whose_sign_they_disagree_on": 0, "other_shifts_within_0.1_eV_of_zero_in_one_or_more": 1, "their_mean_span": "0.14 eV, or 10% of the shifts' mean size"}, "clean_face's_top_atoms'_binding_energies_in_r²SCAN_eV": ["O bonded to 3 Ru, 0.0 Å deep: 530.12", "Ru bonded to O and 9 Ru, 1.1 Å deep: 280.10", "Ru bonded to 9 Ru, 1.2 Å deep: 279.49", "Ru bonded to 12 Ru, 3.2 Å deep: 280.20"], "structure": {"about": "In Å, with z along the outward normal. The atoms with lines are numbered, and the rest of the species and the slab's nearest atoms follow.", "cell_ang": [[10.788, 0.0, 0.0], [-5.394, 9.343, 0.0], [0.0, 0.0, 20.0]], "atoms": ["Si1 0.00 0.00 0.00", "Cl2 -4.17 1.68 -0.07", "Cl3 2.10 0.56 0.46", "Ru4 -0.29 1.04 -2.06", "O5 -0.07 -1.62 -0.32", "Ru6 1.03 3.33 -2.04", "Ru7 2.39 0.96 -2.07", "H -0.64 0.30 1.30", "H -0.27 2.44 -0.93", "O 2.46 4.11 -0.87", "Ru 1.08 -1.41 -2.11", "Ru -1.60 -1.36 -2.04", "Ru -2.96 0.99 -2.09", "Ru -4.38 3.30 -1.97", "Ru -5.67 1.05 -1.98", "Ru -0.26 4.08 -4.13", "Ru -1.54 3.33 -2.06", "Ru 2.44 -0.57 -4.14", "Ru 3.79 1.76 -4.10", "Ru -1.62 1.79 -4.16", "Ru 1.07 1.79 -4.15", "Ru -0.27 -0.56 -4.17", "Ru 2.44 4.10 -4.17", "Ru -0.27 5.68 -2.13", "Ru 3.67 -1.42 -2.06", "Ru -0.27 -3.66 -2.13", "Ru 3.83 3.29 -2.03", "Ru 2.42 5.73 -2.03", "O -2.91 4.20 -0.90", "O 5.10 -0.70 -0.94"]}, "run_times": ["the ground state of a slab in VASP, in PBEsol and then RPBE and then r²SCAN (73 atoms): 969 s on 16 vCPUs (AMD EPYC).", "a core hole of a slab in VASP, in PBEsol and then RPBE and then r²SCAN, 7 runs (73 atoms): 1,051 to 2,117 s each on 16 vCPUs (AMD EPYC, Intel Xeon)."]}